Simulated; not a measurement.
{"formula": "Ce7IrBr12", "space_group": "R-3", "property": "plasma frequency and Fermi velocity", "method": {"name": "r²SCAN+U (U = 1 eV on Ce)", "program": "The DFT code and BoltzTraP2 26.3.1", "known_error": "In our tests on 28 metals, its plasma frequencies missed the measured ones by 13% in the median and were mostly too high, most of all in the magnets Fe and FeSn, at 1.7 and 2.6 times the measured."}, "notes": ["BoltzTraP2 interpolated the bands from 434 irreducible k-points. The sums over the Fermi surface are at 300 K, without spin–orbit coupling, averaged over magnetic domains. The plasma frequency is Drude's, unscreened. All electrons are taken to have one mean free path λ, which isn't calculated. Correlations that make electrons heavier are left out.", "These figures depend on the U, and this method can leave a real Mott insulator metallic.", "These are the figures of the magnetic order that is given, and can change much with that order.", "Where Ce's 4f states lie at the Fermi level, their correlation can make the real velocity and plasma frequency far lower.", "The remaining notes are on the crystal's structure and ground state.", "r²SCAN+U can choose the wrong magnetic order, or give one to a crystal that really has none."], "caution": "The crystal's structure or ground state is in some doubt; see the notes after the results.", "values": {"plasma_frequency_eV": 0.38, "rms_fermi_velocity_1e5_m_per_s": 0.52, "resistivity_times_mean_free_path_1e-16_ohm_m2": 239, "lowest_plasma_frequency_eV": 0.3, "highest_plasma_frequency_eV": 0.41, "resistivity_times_mean_free_path_along_best_axis_1e-16_ohm_m2": 239, "resistivity_times_mean_free_path_along_worst_axis_1e-16_ohm_m2": 240, "spin_polarisation_of_current_percent": -88}, "structure": {"cell": {"a": 15.318, "c": 11.007}, "sites": [["Ce", "3a", 0, 0, 0], ["Ce", "18f", 0.039, 0.1666, 0.3539], ["Ir", "3b", 0, 0, 0.5], ["Br", "18f", 0.0213, 0.5843, 0.1552], ["Br", "18f", 0.0422, 0.1715, 0.831]], "relaxed_in": "r²SCAN+U (U = 1 eV on Ce)", "starting_structure": "a calculated one from the Alexandria database"}, "ground_state": {"method": "r²SCAN+U", "program": "dft", "energy_above_hull_meV_per_atom": 6, "magnetic_order": "ferrimagnetic", "kind_of_order_is_decided_in_this_method": false}, "notes_on_the_results": {"notes": ["The plasma frequency is 0.41 eV in the ab plane and 0.30 along c, with a root mean square of 0.38.", "The resistivity times λ is 239 × 10⁻¹⁶ Ω m² in the ab plane and 240 along c, with a harmonic mean of 239.", "The mean plasma frequency is 0.09 eV for the majority spin and 0.37 eV for the minority spin, which add in squares. In these sums the two spins have 0.47 and 0.29 states per eV and atom, with root-mean-square velocities of 0.16 and 0.81 × 10⁵ m/s. With one relaxation time, the current's spin polarisation is 88%, in favour of the minority spin.", "The remaining notes are on the crystal's structure and ground state.", "The magnetic order is undecided, since the lowest states are too close to rank with confidence.", "In its magnetic order, a distortion strains the crystal by up to 0.6% and shifts atoms by up to 0.04 Å, which is averaged out in the structure that is given.", "The crystal comes out as a metal with its U, which suits insulators: a U favours moments, and an order of charges or orbitals that would open a gap can be missed."]}, "run_times": {"this_property": ["r²SCAN+U single point with band energies, with its SCF unconverged, 5 runs (20 atoms, 162 k-points, spin-polarised): from 28 min (bands at 62 k-points) to 34 min (bands at 170 k-points) on 16 vCPUs (Intel Xeon), summing to 2.6 h.", "r²SCAN+U single point with band energies, 5 runs (20 atoms, 162 k-points, spin-polarised): from 9.6 min (bands at 320 k-points) to 23 min (bands at 62 k-points) on 16 vCPUs, summing to 87 min.", "BoltzTraP2, band interpolation and Boltzmann transport, 3 runs (20 atoms, 17 bands): from 3 s (62 irreducible k-points) to 4 s (434 irreducible k-points) on 4 vCPUs (AMD EPYC), summing to 10 s.", "Together these used 64 vCPU-hours."]}}